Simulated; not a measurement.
{"formula": "Y2ScPt3Si4", "space_group": "P-4m2", "property": "relaxed structure and formation energy", "method": {"name": "r²SCAN", "program": "dft", "known_error": "On alloys and other crystals with few anions or none in our tests, it missed measured formation enthalpies by 0.05 eV per atom and volumes by 1.5% on average. Its competing phases and elements may have used any of our builds. Put on one zero, their energies agreed within 0.13 meV per atom in nine of ten, but about one magnetic run in fifty ended in another state."}, "notes": ["A learned potential took the relaxation's first steps, and DFT finished it. No distortion of lower symmetry was looked for, except any that an order of spins or orbitals brings, so the crystal may be unstable against one.", "The values with spin–orbit coupling rest on a further run, with no atom moved. All the others leave it out.", "The hull is built from a list of measured and predicted phases of these elements, in the same method. Most of those were relaxed by a learned potential and then loosely by DFT, which in a few left the potential's cell as it was.", "In our tests the cohesive energies of 22 transition metals missed by 0.4 eV per atom on average, and a compound carries its elements' errors in proportion.", "The states at the Fermi level are averaged over about 0.1 eV.", "A label such as Pt1 counts that element's sites, in the structure's order.", "The formation energy is relative to hcp Y (ferromagnetic in r²SCAN, unlike the real metal; the moments lower that metal by about 40 meV per Y atom), hcp Sc (ferromagnetic in r²SCAN, unlike the real metal; the moments lower that metal by about 40 meV per Sc atom), fcc Pt and diamond Si.", "Our list of phases has no other structure of this formula, so none was compared."], "values": {"formation_energy_eV_per_atom": -1.105, "energy_above_hull_meV_per_atom": 89, "cohesive_energy_eV_per_atom": 5.9, "band_gap_eV": 0.0, "states_at_fermi_level_per_eV_per_atom": 0.33, "unenhanced_sommerfeld_coefficient_mJ_per_K2_per_mol_of_atoms": 0.78, "density_g_per_cm3": 8.48, "volume_Å3_per_atom": 18.03, "magnetic_order": "none", "formation_energy_with_spin_orbit_eV_per_atom": -1.1, "band_gap_with_spin_orbit_eV": 0.0, "states_at_fermi_level_with_spin_orbit_per_eV_per_atom": 0.33, "dimensions_of_bonding": 3, "is_polar": false, "nearest_neighbours_Å": {"Pt–Si": 2.41, "Sc–Si": 2.64, "Y–Si": 3.12}, "neighbours": {"Y": "8 Si (4 at 3.12 and 4 at 3.28 Å), 6 Pt (4 at 3.18 and 2 at 3.45 Å) and 2 Sc at 3.45 Å", "Sc": "4 Si at 2.64 Å, 4 Pt at 2.91 Å and 4 Y at 3.45 Å", "Pt1": "4 Si at 2.64 Å, 4 Sc at 2.91 Å and 4 Y at 3.45 Å", "Pt2": "5 Si (1 at 2.41 and 4 at 2.42 Å) and 4 Y at 3.18 Å", "Si1 and Si2": "4 Pt at 2.42 Å, 4 Si at 2.91 Å and 4 Y at 3.28 Å", "Si3": "3 Pt (1 at 2.41 and 2 at 2.64 Å), 2 Sc at 2.64 Å and 4 Y at 3.12 Å"}, "shortest_distances_of_other_pairs_Å": {"Pt–Pt": 3.85}, "lowest_mixture_of_other_formulas": [{"formula": "ScPtSi", "space_group": "Pnma", "share_of_atoms": 0.3, "formation_energy_eV_per_atom": -1.272, "structure_is_from": "the Materials Project"}, {"formula": "Y2PtSi3", "space_group": "P6/mmm", "share_of_atoms": 0.3, "formation_energy_eV_per_atom": -1.089, "structure_is_by_analogy": true}, {"formula": "YPt2Si2", "space_group": "P4/nmm", "share_of_atoms": 0.25, "formation_energy_eV_per_atom": -1.167, "structure_is_from": "the Materials Project"}, {"formula": "YPtSi", "space_group": "Pmmn", "share_of_atoms": 0.15, "formation_energy_eV_per_atom": -1.292, "structure_is_by_analogy": true}], "energy_above_that_mixture_meV_per_atom": 89}, "structure": {"cell": {"a": 4.116, "c": 10.641}, "sites": [["Y", "2g", 0, 0.5, 0.2603], ["Sc", "1a", 0, 0, 0], ["Pt", "1b", 0.5, 0.5, 0], ["Pt", "2g", 0, 0.5, 0.6188], ["Si", "1c", 0.5, 0.5, 0.5], ["Si", "1d", 0, 0, 0.5], ["Si", "2g", 0, 0.5, 0.8453]], "relaxed_in": "r²SCAN", "before_relaxation": {"source": "a calculated one from the Alexandria database", "space_group": "P-4m2", "cell": {"a": 4.13, "c": 10.694}, "sites": [["Y", "2g", 0, 0.5, 0.2587], ["Sc", "1a", 0, 0, 0], ["Pt", "1b", 0.5, 0.5, 0], ["Pt", "2g", 0, 0.5, 0.6195], ["Si", "1c", 0.5, 0.5, 0.5], ["Si", "1d", 0, 0, 0.5], ["Si", "2g", 0, 0.5, 0.8457]]}}, "notes_on_the_results": {"notes": ["No lower state came from starting with parallel spins."]}, "run_times": {"relaxation_and_ground_state": ["The learned potential PET-MAD, first guess at the structure, which DFT may not use (10 atoms): 11 s on 4 vCPUs (AMD EPYC).", "r²SCAN single point, 5 runs (10 atoms): from 9 s (64 k-points, spin-polarised) to 36 s (486 k-points) on 4 vCPUs (Intel Xeon), summing to 1.7 min.", "r²SCAN relaxation (10 atoms, 200 k-points, 6 steps): 27 s on 4 vCPUs (Intel Xeon).", "r²SCAN single point with band energies (10 atoms, 256 k-points, bands at 126 k-points): 7 s on 16 vCPUs (AMD EPYC).", "r²SCAN single point with density of states (10 atoms, 147 k-points, 1,176-point k-mesh for the density of states): 26 s on 4 vCPUs (Intel Xeon).", "r²SCAN+SOC single point with density of states (10 atoms, 147 k-points, 1,176-point k-mesh for the density of states): 39 s on 16 vCPUs (Intel Xeon).", "Together these used 23 vCPU-minutes."]}}